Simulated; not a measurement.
{"formula": "La2NiBi", "space_group": "Pnma", "property": "phonon-limited electrical resistivity", "method": {"name": "An attempt at harmonic phonons and their coupling to the electrons by linear response in r²SCAN, without spin–orbit coupling, and then at the Boltzmann equation, whose result our own script scales to the converged plasma energy", "program": "dft", "known_error": "In our tests it gave 0.35 to 1.6 times the measured resistivities of 37 compounds, and typically 0.85 times."}, "notes": ["The second relaxation and the linear response have no dispersion forces."], "caution": "Some of these results are doubtful; see the notes after them.", "values": {"resistivity_300K_microohm_cm": null}, "structure": {"cell": {"a": 8.366, "b": 4.616, "c": 11.891}, "sites": [["La", "4c", 0.0392, 0.25, 0.1973], ["La", "4c", 0.2757, 0.25, 0.9494], ["Ni", "4c", 0.4445, 0.25, 0.5168], ["Bi", "4c", 0.1674, 0.25, 0.6565]], "relaxed_in": "r²SCAN+rVV10", "starting_structure": "a calculated one from the Open Quantum Materials Database"}, "ground_state": {"method": "r²SCAN+rVV10", "program": "dft", "energy_above_hull_meV_per_atom": 0, "magnetic_order": "antiferromagnetic"}, "notes_on_the_results": {"notes": ["No value is given. The ground state has moments, which a run in PBEsol didn't keep, and this calculation is of the crystal without them.", "The run for the linear response has 5.1 times as many states at the Fermi level as the ground state's, so its coupling could be that of another state. Relaxed again, its volume is 1.2% larger. The run's numbers follow all the same. They may be far off.", "The DFT code relaxed the crystal again in r²SCAN, where its volume is 1.2% larger. Linear response gave its harmonic phonons and their coupling to the electrons, on a mesh that stands for a supercell 12 Å wide. The electrons' smearing of 0.4 eV, with which the phonons were calculated, can hide a weak charge-density wave. For the sums over the Fermi surface, the phonons and their coupling were interpolated onto a much denser mesh.", "By the Boltzmann equation, phonons give a perfect crystal 270 μΩ cm at 300 K, as the inverse of its mean conductivity. It is 247 along a, 373 along b and 228 along c.", "Carriers, in r²SCAN: a plasma energy of 1.57 eV, 1.07 states per eV per atom at the Fermi level, and a root mean square speed of 0.16 × 10⁶ m/s. The plasma energy is a root mean square over directions. It is 1.59 along a, 1.37 along b and 1.73 along c. The density of states is averaged over much less than 0.1 eV, and a mean over that range differs from it.", "Scattering: λ = 0.65, and λ_tr = 0.66 with each collision counted by how much it turns the current. Half of λ_tr comes from phonons under 9.9 meV. The lifetime, by Drude's formula, is 7.36 fs.", "In μΩ cm, the resistivity is 1207 λ_tr over the square of the plasma energy in eV, times 0.98 for how fully 300 K excites the phonons, and times 0.85 for the rest: the current favours the states that scatter least, and the bands change within kT of the Fermi level. With only the temperature and the phonons' excitation changed, as in Ziman's formula, it rises by 0.343% per K at 300 K, and falls to 56.8 μΩ cm at 77 K, where that formula errs high. Half of the resistivity at 77 K comes from phonons under 9.4 meV.", "The mean free path, weighted by the current, is 1.73 nm. That is so short that a real crystal's resistivity would begin to saturate, below this value. A square wire 8 nm wide along c, the best of three directions at right angles, would have 266 μΩ cm, if its walls scatter every electron diffusely. Wires in other directions may differ: in our two tests on cubic metals, they gave up to 7% more in NiAl, and about twice as much in ReO₃.", "By Drude's formula, the resistivity is scaled from the plasma energy on the Fermi surface's mesh to the converged one. The mean free path isn't scaled, and its change with the mesh isn't given. With an eighth of the points on the mesh for the Fermi surface, the resistivity comes out 1% lower, and the wire's differs by 1%. The full mesh's density of states is within 3% of the converged one. The phonons' own mesh wasn't refined. At q = (0, 0, 0.5), q = (0, 0.5, 0.5), q = (0.5, 0, 0), q = (0.5, 0, 0.5), q = (0.5, 0.5, 0) and q = (0.5, 0.5, 0.5) in the reciprocal axes of the cell that is given, where a distortion would double the primitive cell, the phonons are merely interpolated, so an instability there could be missed.", "The Fermi level lies on a narrow peak, where the density of states is 39% above its mean over about 0.2 eV either way. The smeared phonons don't feel that peak, and scattering would wash it out, so λ may be too high. Spin fluctuations are left out, and if they are strong here they would add to the resistivity. Spin–orbit coupling is left out, which may matter with Bi.", "The remaining notes are on the crystal's structure and ground state.", "Only some starts reach its moments, and DFT often gives such a metal moments that the real one lacks, so this one's may not be real."]}, "run_times": {"this_property": ["r²SCAN single point (16 atoms, 30 k-points): 28 s on 4 vCPUs (Intel Xeon).", "r²SCAN single point (16 atoms, 192 k-points): 33 s on 16 vCPUs (Intel Xeon).", "r²SCAN relaxation (16 atoms, 96 k-points, 5 steps): 27 s on 16 vCPUs (Intel Xeon).", "r²SCAN DFPT electron–phonon coupling with its ground state, Boltzmann resistivity and Eliashberg equations (16 atoms, 108 k-points, 4-point q-mesh, 2,048-point fine k- and q-mesh): 1.9 h on 60 vCPUs (Intel Xeon).", "Together these used 114 vCPU-hours."]}}